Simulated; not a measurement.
{"material": "amorphous Si₈₈B₁₂ oxynitride with 79% N", "family": "silicate glasses and oxynitrides", "design": {"base": "Si", "second": "B", "second_percent": 12, "third": null, "third_percent": 0, "fourth": null, "fourth_percent": 0, "nitrogen": 79}, "nominal_atomic_percent": {"B": 5.02, "N": 45.96, "O": 12.22, "Si": 36.81}, "method": "One cell of this glass, which learned potentials quenched from the melt and DFT then relaxed. One cell's values scatter about the glass's. Springs kept the hot anions from pairing. So fast a quench leaves more disorder than a real glass has, and the composition may really crystallise or unmix. VASP then calculated the cells in r²SCAN+rVV10 at one k-point, without spin. A cell counts as relaxed if no force is over 0.15 eV/Å. A learned potential proposes how the ions follow a strain or a field, and directions in which it slides are pinned. That can leave one cell's modulus a fifth too high. The moduli are Voigt's averages, an upper bound. Neighbours are counted within 1.32 times the cation's usual distance to its three nearest anions, and their means are over the cations. The mean bond length averages each kind of bond's median. The formation energy is from the elements' crystals and molecules, whose runs had their own cutoff and k-meshes, with no correction. The electrons' responses are plain r²SCAN's. The spectrum is of independent electrons on a finer mesh, with the empty bands raised by HSE06's shift. Tauc's line is fitted where α is 30,000 to 200,000 per cm, and no gap is given where it ends well below the cells' lowest transitions. The index is at 633 nm, from ε∞ in a finite field, with that spectrum's dispersion.", "check_against_measurements": {"summary": "Against measurements on dense films and bulk glasses of oxides and oxynitrides, this method's mean error, and its root-mean-square error in a change, were: density 1% low and 5% (45 cases); Young's modulus 18% low and 21% (29 cases); index 1% high and 3% (34 cases); dielectric constant κ 3% low and 37% (76 cases); Tauc gap 13% low and 23% (31 cases, and 1 with no value). Over amorphous materials of all sorts, they were 1% high and 2% for 50 bond lengths, and 1% high and 13% for 53 coordination numbers. No formation energy or thermal conductivity was compared.", "properties": {"density": {"bar": "met", "least_change_taken_as_resolved": "12%"}, "Young's modulus": {"bar": "missed, with an error in a change of 21% (23% among films), against a bar of 11% and 64% for predicting no change", "least_change_taken_as_resolved": "26%"}, "refractive index": {"bar": "missed, with an error in a change of 4.1% among films, against a bar of 3.5% and 19% for predicting no change", "least_change_taken_as_resolved": "7%"}, "dielectric constant κ": {"bar": "missed, with an error in a change of 37% (45% among films), against a bar of 15% and 90% for predicting no change", "least_change_taken_as_resolved": "57%"}, "Tauc gap": {"bar": "missed, with an error in a change of 23%, against a bar of 9% and 39% for predicting no change", "least_change_taken_as_resolved": "26%"}, "mean bond length": {"bar": "missed, with an error in a change of 2.7% among films, against a bar of 2% and 22% for predicting no change", "least_change_taken_as_resolved": "4%"}, "mean coordination number": {"bar": "missed, with an error in a change of 13% (15% among films), against a bar of 10% and 69% for predicting no change", "least_change_taken_as_resolved": "17%"}}}, "atoms_in_the_cell": {"B": 5, "N": 45, "O": 12, "Si": 36}, "density_g_per_cm3": 3.155, "youngs_modulus_gpa": 258.135, "mean_coordination": 4.024, "mean_bond_length_angstrom": 1.708, "formation_energy_ev_per_atom": -1.326, "static_dielectric_constant": 8.738, "refractive_index": 2.011, "tauc_gap_ev": 4.789, "bulk_modulus_gpa": 171.399, "shear_modulus_gpa": 103.337, "electronic_dielectric_constant": 3.94, "hse06_gap_between_levels_at_gamma_ev": 4.825, "failures": [], "structure_from_the_learned_potential": {"cubic_cell_side_angstrom": 9.978, "positions_angstrom": {"B": [[8.53, 6.056, 1.283], [1.471, 8.144, 3.444], [8.643, 7.6, 9.368], [7.58, 3.433, 7.198], [5.39, 7.39, 4.689]], "N": [[5.246, 6.464, 7.828], [1.89, 9.663, 8.336], [0.318, 5.58, 7.947], [5.546, 0.981, 6.219], [3.235, 9.578, 0.76], [7.223, 7.402, 9.414], [2.739, 2.528, 4.018], [1.333, 7.298, 4.635], [5.355, 3.301, 4.43], [8.702, 6.643, 4.388], [6.017, 3.557, 7.551], [7.402, 3.667, 3.093], [0.021, 1.319, 4.518], [2.75, 0.135, 5.59], [0.827, 2.945, 6.762], [1.77, 9.557, 3.208], [0.578, 9.306, 0.71], [4.693, 6.925, 0.859], [7.999, 4.882, 0.548], [7.096, 0.951, 3.274], [3.592, 2.601, 6.71], [3.074, 4.92, 5.077], [5.013, 4.275, 0.01], [8.247, 4.493, 6.244], [3.071, 4.696, 8.114], [6.98, 1.818, 9.941], [1.019, 7.237, 2.417], [2.17, 7.014, 9.794], [0.982, 4.446, 0.051], [6.252, 8.192, 3.641], [4.779, 1.378, 9.034], [2.644, 7.535, 6.749], [2.22, 2.139, 9.174], [8.661, 3.578, 8.44], [5.178, 8.351, 5.969], [6.187, 6.016, 4.982], [4.297, 8.796, 8.668], [6.124, 9.326, 1.072], [3.117, 4.346, 2.171], [1.987, 1.826, 1.698], [9.446, 2.608, 1.06], [8.087, 1.946, 6.671], [6.909, 9.539, 8.065], [5.012, 2.249, 1.894], [9.415, 6.762, 0.281]], "O": [[7.935, 9.669, 5.44], [4.026, 7.179, 4.236], [7.554, 7.005, 1.9], [0.31, 9.948, 6.594], [8.824, 9.024, 3.145], [5.516, 5.325, 2.546], [0.745, 4.676, 3.944], [4.617, 0.169, 3.722], [9.43, 1.039, 8.923], [7.735, 7.186, 6.839], [9.292, 5.378, 2.329], [9.364, 8.419, 8.554]], "Si": [[3.375, 2.607, 2.319], [4.458, 5.25, 1.365], [2.267, 4.318, 3.692], [6.234, 0.27, 9.498], [1.843, 0.093, 1.596], [7.852, 7.736, 3.438], [1.206, 2.802, 0.466], [6.301, 7.607, 0.857], [4.23, 7.745, 7.317], [6.247, 2.401, 3.21], [0.329, 9.667, 9.027], [8.579, 2.241, 9.585], [3.848, 3.372, 5.224], [8.555, 3.9, 1.862], [4.494, 9.868, 5.365], [7.155, 0.496, 6.618], [7.745, 6.037, 5.7], [9.71, 4.234, 7.099], [4.911, 4.84, 8.298], [5.47, 2.632, 0.245], [5.946, 9.67, 2.834], [8.555, 0.376, 4.061], [6.623, 7.752, 7.851], [5.075, 2.13, 7.358], [2.805, 6.688, 5.22], [1.758, 0.901, 4.322], [3.212, 0.423, 9.167], [0.854, 7.59, 0.796], [1.83, 9.177, 6.711], [1.809, 5.55, 8.91], [9.78, 1.56, 6.267], [6.169, 4.738, 3.879], [9.359, 4.962, 9.409], [0.241, 6.236, 3.648], [3.59, 8.005, 0.064], [2.33, 3.098, 7.74]]}}, "structure_relaxed_by_dft": {"cubic_cell_side_angstrom": 9.978, "positions_angstrom": {"B": [[8.522, 6.057, 1.273], [1.465, 8.134, 3.442], [8.636, 7.599, 9.354], [7.582, 3.425, 7.191], [5.399, 7.39, 4.698]], "N": [[5.239, 6.468, 7.838], [1.884, 9.685, 8.331], [0.327, 5.578, 7.938], [5.554, 0.986, 6.217], [3.226, 9.581, 0.768], [7.214, 7.411, 9.405], [2.746, 2.531, 4.026], [1.334, 7.269, 4.622], [5.356, 3.302, 4.434], [8.702, 6.637, 4.381], [6.019, 3.557, 7.557], [7.403, 3.668, 3.101], [0.02, 1.316, 4.508], [2.76, 0.134, 5.592], [0.831, 2.935, 6.767], [1.761, 9.547, 3.214], [0.574, 9.309, 0.704], [4.687, 6.93, 0.864], [7.993, 4.879, 0.546], [7.1, 0.954, 3.267], [3.591, 2.588, 6.717], [3.069, 4.918, 5.088], [5.005, 4.277, 0.014], [8.253, 4.493, 6.239], [3.073, 4.688, 8.111], [6.98, 1.823, 9.931], [1.0, 7.237, 2.407], [2.168, 7.015, 9.792], [0.991, 4.447, 0.04], [6.253, 8.189, 3.642], [4.784, 1.375, 9.034], [2.642, 7.544, 6.75], [2.236, 2.137, 9.194], [8.673, 3.575, 8.445], [5.191, 8.349, 5.992], [6.186, 6.013, 4.997], [4.282, 8.808, 8.673], [6.131, 9.327, 1.072], [3.11, 4.348, 2.175], [1.979, 1.825, 1.71], [9.452, 2.623, 1.068], [8.089, 1.95, 6.665], [6.908, 9.546, 8.062], [5.011, 2.246, 1.897], [9.408, 6.756, 0.265]], "O": [[7.938, 9.675, 5.433], [4.027, 7.193, 4.252], [7.558, 7.018, 1.89], [0.313, 9.946, 6.578], [8.821, 9.022, 3.136], [5.521, 5.331, 2.549], [0.736, 4.654, 3.945], [4.628, 0.168, 3.728], [9.431, 1.047, 8.92], [7.746, 7.18, 6.841], [9.296, 5.376, 2.322], [9.358, 8.428, 8.549]], "Si": [[3.373, 2.604, 2.322], [4.455, 5.252, 1.373], [2.267, 4.31, 3.702], [6.237, 0.265, 9.499], [1.832, 0.093, 1.606], [7.852, 7.734, 3.436], [1.212, 2.807, 0.476], [6.298, 7.605, 0.848], [4.222, 7.747, 7.328], [6.245, 2.402, 3.216], [0.324, 9.672, 9.02], [8.583, 2.243, 9.596], [3.855, 3.372, 5.238], [8.549, 3.902, 1.864], [4.505, 9.869, 5.374], [7.163, 0.499, 6.616], [7.754, 6.034, 5.697], [9.71, 4.23, 7.101], [4.91, 4.842, 8.3], [5.472, 2.635, 0.249], [5.952, 9.668, 2.829], [8.558, 0.379, 4.048], [6.623, 7.77, 7.831], [5.076, 2.128, 7.363], [2.803, 6.686, 5.223], [1.76, 0.896, 4.326], [3.211, 0.427, 9.175], [0.847, 7.588, 0.785], [1.833, 9.182, 6.714], [1.816, 5.555, 8.898], [9.779, 1.559, 6.258], [6.17, 4.739, 3.888], [9.359, 4.963, 9.412], [0.234, 6.217, 3.628], [3.586, 8.011, 0.071], [2.328, 3.086, 7.746]]}}, "run_times": ["melt and quench on the learned potential PET-MAD-S 1.6 (with VASP's single points, to correct its pressure), 6 runs (98 atoms): 4,771 to 10,368 s each on 4 vCPUs (AMD EPYC, Intel Xeon).", "r²SCAN+rVV10 relaxation in VASP, 6 runs (98 atoms): 170 to 352 s each on 16 vCPUs (AMD EPYC, Intel Xeon).", "r²SCAN response to a field in VASP, 4 runs (98 atoms): 615 to 1,773 s each on 16 vCPUs (AMD EPYC, Intel Xeon).", "r²SCAN+rVV10 force constants in VASP, 4 runs (98 atoms): 385 to 638 s each on 16 vCPUs (AMD EPYC, Intel Xeon).", "r²SCAN+rVV10 elastic constants in VASP, 6 runs (98 atoms): 385 to 1,009 s each on 16 vCPUs (AMD EPYC, Intel Xeon).", "HSE06 levels in VASP, 4 runs (98 atoms): 88 to 160 s each on 16 vCPUs (AMD EPYC).", "r²SCAN optical spectrum in VASP, 4 runs (98 atoms): 206 to 842 s each on 16 vCPUs (AMD EPYC, Intel Xeon)."]}